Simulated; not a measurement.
{"formula": "KZnF3", "space_group": "Pm-3m", "property": "the electronic and static permittivities, Born charges and optical vibrations at Γ", "method": {"name": "the dielectric response, starting from the crystal as relaxed in r²SCAN+D3", "program": "our DFT code", "run_in": "r²SCAN+D3", "as_run": ["Our DFT code calculated the response to a field and the vibrations at Γ by perturbation theory in r²SCAN+D3, for the relaxed crystal."], "by_quantity": ["birefringence: r²SCAN+D3, of the electrons alone, at long wavelengths; in size", "refractive index: r²SCAN+D3, of the electrons alone, at long wavelengths"], "in_general": "Perturbation theory gives the electronic permittivity and, except in most magnets, the Born charges. Where it can't take the ground state's functional, another stands in. Harmonic vibrations give the ions' part. Against measurements, r²SCAN's electronic permittivity was typically 5% off (HSE06's 2%), at worst 31% high or 66% low, and the top frequency 3%. Across 120 crystals, r²SCAN's static permittivity was typically 4% off below 20, and 21% above. Our DFT code gives the electrons' response and force constants. A repeat uses VASP. Our own scripts take slopes where runs give only forces or Berry phases, impose symmetry and sum rules, find the modes, and apply Gonze and Lee's formulas."}, "notes": ["Our DFT code calculated the response to a field and the vibrations at Γ by perturbation theory in r²SCAN+D3, for the relaxed crystal."], "structure": {"cell": {"a": 4.031}, "sites": [["K", "1a", 0, 0, 0], ["Zn", "1b", 0.5, 0.5, 0.5], ["F", "3c", 0, 0.5, 0.5]], "relaxed_in": "r²SCAN+D3", "starting_structure": "a measured one from the Crystallography Open Database"}, "values": {"electronic_permittivity": 2.28, "static_permittivity": 8.1, "refractive_index": 1.508, "birefringence": 0, "lowest_optical_vibration_at_Γ_in_cm⁻¹": 135, "highest_vibration_at_Γ_without_the_longitudinal_shift_in_cm⁻¹": 438, "highest_vibration_at_Γ_with_the_longitudinal_shift_in_cm⁻¹": 508}, "notes_on_the_results": {"notes": ["Electronic permittivity ε∞, with the ions held: 2.28. Well below the gap and above the vibrations, the mean gives a refractive index of 1.508.", "Born charges in e, as means over directions: K +1.19, Zn +2.30, F −1.16 (principal values −1.68, −0.90 and −0.90).", "Static permittivity, with the ions free and the cell held: 8.09. Of the 5.82 that the ions add to the mean, 3.44 comes from the vibration at 191 cm⁻¹ (kinetic energy 64% F and 36% Zn), 1.83 from that at 135 cm⁻¹ (76% K, 14% Zn and 11% F) and 0.55 from that at 438 cm⁻¹ (90% F). The polar vibrations' mean frequency, weighted by what each adds and taken over inverse squares, is 172 cm⁻¹.", "Optical vibrations at Γ, without the longitudinal shift, in cm⁻¹: 135* (×3), 160 (×3), 191* (×3), 438* (×3). Those marked * are infrared-active. The lowest one's kinetic energy is 76% K, 14% Zn and 11% F, and the highest one's 90% F. With the field that a long polar wave brings, the highest frequency in any direction is 508 cm⁻¹, and that vibration's kinetic energy is 80% F and 18% Zn."]}, "run_times": {"this_calculation": ["Our DFT code, r²SCAN+D3 DFPT Γ-point phonons, permittivity and Born charges with their ground state (5 atoms, 128 k-points): 20 s on 4 vCPUs (AMD EPYC)."]}}